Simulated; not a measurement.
{"formula": "Cs3Y2(NH2)9", "space_group": "R-3c", "property": "surface energy and band edges", "of": {"face": "(1 0 -1 1)", "termination": "H, with H at 0.40 Å beneath it as cut"}, "method": {"name": "r²SCAN on a slab", "program": "dft"}, "notes": ["The cut isn't flat, but goes round some atoms.", "The cut breaks 4.7 Cs–N (3.47 Å) and 2.3 Y–N (2.32 Å) bonds per nm², besides 11.7 Cs–N (3.63 to 3.85 Å) contacts, for the two new faces together.", "The slab is bare and stoichiometric. A learned potential (PET-OMat) chose its cut and starting positions, from which r²SCAN relaxed it, with its middle held.", "The remaining notes are on the crystal's structure and ground state.", "The gap in r²SCAN is typically 20 to 30% too narrow, by our tests."], "caution": "Some of these results are doubtful; see the notes after them.", "structure": {"cell": {"a": 12.232, "c": 18.064}, "sites": [["Cs", "18e", 0.3586, 0, 0.25], ["Y", "12c", 0, 0, 0.1537], ["N", "18e", 0.8564, 0, 0.25], ["N", "36f", 0.0068, 0.163, 0.4152], ["H", "36f", -0.0051, 0.2388, 0.4088], ["H", "36f", 0.0495, 0.1748, 0.4653], ["H", "36f", 0.0732, 0.2319, 0.7604]], "relaxed_in": "r²SCAN", "starting_structure": "a calculated one from the Materials Project", "slab": {"atoms": 192, "thickness_A": 27.4, "surface_cell": {"a": 9.28, "b": 9.28, "gamma": 97.6}}}, "values": {"surface_energy_J_per_m2": null, "ionisation_energy_eV": null, "electron_affinity_eV": null}, "ground_state": {"method": "r²SCAN", "program": "dft", "energy_above_hull_meV_per_atom": 0, "magnetic_order": "none"}, "notes_on_the_results": {"notes": ["More than 3.5 Å below the face, neighbouring atoms move 0.7 Å against each other as the slab relaxes, so it may no longer be a piece of this crystal. So its figures are unreliable, and none is given as a value."], "on_the_method": {"known_error": "None applies, since it gives no value."}}, "run_times": {"this_property": ["The learned potential PET-OMat, first guess at the structure, which DFT may not use (64 atoms): 12 s on 4 vCPUs (AMD EPYC).", "The learned potential PET-OMat, screening and relaxations of candidate slabs, 4 runs: from 5.9 min (at most 128 atoms, 1 face) to 27 min (at most 200 atoms, 6 faces) on 16 vCPUs (AMD EPYC), summing to 57 min.", "r²SCAN relaxation in a fixed cell, 8 runs (4 k-points, cell with vacuum): from 60 s (128 atoms, 10 steps) to 2.1 min (192 atoms, 10 steps) on 16 vCPUs (AMD EPYC), summing to 11 min.", "r²SCAN single point, 12 runs: from 8 s (64 atoms, 3×3×3 k-mesh) to 67 s (192 atoms, 9 k-points, cell with vacuum) on 16 vCPUs (AMD EPYC), summing to 7.2 min.", "r²SCAN single point with band energies, 5 runs: from 8 s (64 atoms, 3×3×3 k-mesh, bands at 1 k-point) to 2.2 min (192 atoms, 9 k-points, bands at 14 k-points, cell with vacuum) on 16 vCPUs (AMD EPYC), summing to 7.7 min.", "r²SCAN single point with band energies (64 atoms, 9 k-points, bands at 1 k-point): 14 s on 4 vCPUs (AMD EPYC).", "HSE06 single point, 2 runs: 19 s (64 atoms, 9 k-points) and 85 s (128 atoms, 2 k-points, cell with vacuum) on 16 vCPUs (AMD EPYC).", "Together these used 23 vCPU-hours.", "These runs were for 4 cuts of its faces together."]}}